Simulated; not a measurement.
{"formula": "Na2TiSb2Se6", "space_group": "C2/m", "property": "relaxed structure and formation energy", "method": {"name": "r²SCAN+rVV10", "program": "dft"}, "notes": ["A learned potential took the relaxation's first steps, and DFT finished it. No distortion of lower symmetry was looked for, except any that an order of spins or orbitals brings, so the crystal may be unstable against one.", "The values with spin–orbit coupling rest on a further run, with no atom moved. All the others leave it out.", "The hull is built from a list of measured and predicted phases of these elements, in the same method. Most of those were relaxed by a learned potential and then loosely by DFT, which in a few left the potential's cell as it was.", "In our tests the cohesive energies of 22 transition metals missed by 0.4 eV per atom on average, and a compound carries its elements' errors in proportion.", "A label such as Se1 counts that element's sites, in the structure's order.", "Our list of phases has no other structure of this formula, so none was compared."], "caution": "Some of these results are doubtful; see the notes after them.", "structure": {"cell": {"a": 6.937, "b": 11.819, "c": 7.257, "beta": 109.69}, "sites": [["Na", "4g", 0, 0.1758, 0], ["Ti", "2c", 0, 0, 0.5], ["Sb", "4h", 0, 0.3308, 0.5], ["Se", "4i", 0.2239, 0, 0.2801], ["Se", "8j", 0.2338, 0.1538, 0.7231]], "relaxed_in": "r²SCAN+rVV10", "before_relaxation": {"source": "a calculated one from the Alexandria database", "space_group": "C2/m", "cell": {"a": 7.019, "b": 11.926, "c": 7.477, "beta": 109.49}, "sites": [["Na", "4g", 0, 0.1746, 0], ["Ti", "2c", 0, 0, 0.5], ["Sb", "4h", 0, 0.3304, 0.5], ["Se", "4i", 0.223, 0, 0.2865], ["Se", "8j", 0.2316, 0.1541, 0.7171]]}}, "values": {"formation_energy_eV_per_atom": -0.877, "energy_above_hull_meV_per_atom": 25, "cohesive_energy_eV_per_atom": 3.51, "band_gap_eV": 0.47, "gap_is_direct": false, "least_direct_gap_eV": 0.53, "density_g_per_cm3": 4.81, "volume_Å3_per_atom": 25.46, "magnetic_order": "none", "formation_energy_with_spin_orbit_eV_per_atom": -0.871, "band_gap_with_spin_orbit_eV": 0.46, "least_direct_gap_with_spin_orbit_eV": 0.52, "dimensions_of_bonding": 3, "is_polar": false, "nearest_neighbours_Å": {"Ti–Se": 2.57, "Sb–Se": 2.8, "Na–Se": 2.96}, "neighbours": {"Na": "6 Se (2 at 2.96, 2 at 2.99 and 2 at 3.00 Å) [NaSe₆ octahedron, angles 76 to 99°]", "Ti": "6 Se (2 at 2.57 and 4 at 2.60 Å) [TiSe₆ octahedron]", "Sb": "6 Se (2 at 2.80, 2 at 2.84 and 2 at 2.86 Å) [SbSe₆ octahedron, angles 80 to 95°]", "Se1": "1 Ti at 2.57 Å, 2 Sb at 2.86 Å and 2 Na at 2.96 Å", "Se2": "1 Ti at 2.60 Å, 2 Sb at 2.80 and 2.84 Å and 2 Na at 2.99 and 3.00 Å"}, "shortest_distances_of_other_pairs_Å": {"Na–Na": 3.89, "Ti–Sb": 3.91, "Sb–Sb": 3.96}, "lowest_mixture_of_other_formulas": [{"formula": "NaSbSe2", "space_group": "C2/c", "share_of_atoms": 0.727, "formation_energy_eV_per_atom": -0.751, "structure_is_by_analogy": true}, {"formula": "TiSe2", "space_group": "P-3m1", "share_of_atoms": 0.273, "formation_energy_eV_per_atom": -1.304, "structure_is_from": "the Materials Project"}], "energy_above_that_mixture_meV_per_atom": 25}, "notes_on_the_results": {"notes": ["With a gap as narrow as this crystal's, r²SCAN+rVV10 can put the wrong valley lowest, as it does in Ge.", "Through its 6 Se, Na shares edges with 3 Na, 2 Ti and 4 Sb, and corners with 2 Ti and 4 Sb. Through its 6 Se, Ti shares edges with 4 Na and 6 Sb, and corners with 4 Na. Through its 6 Se, Sb shares edges with 4 Na, 3 Ti and 3 Sb, and corners with 4 Na.", "The formation energy is relative to bcc Na, ω-Ti (lower in r²SCAN+rVV10 than its usual form), rhombohedral Sb and trigonal Se.", "No moments survive from a start with parallel spins.", "The band gap is indirect, from the zone-boundary point k = (0.5, 0.5, 0) to the zone-boundary point k = (0, 1, 0.5). The least direct gap lies at the zone-boundary point k = (0.5, 0.5, 0). Here k is in the reciprocal axes of the conventional cell.", "In r²SCAN+rVV10, a gap as narrow as this crystal's is often half the real one, or less."], "on_the_method": {"known_error": "On compounds with a large volume per atom in our tests, it missed measured formation enthalpies by 0.06 eV per atom and volumes by 1.7% on average. Its competing phases and elements may have used any of our builds. Put on one zero, their energies agreed within 0.13 meV per atom in nine of ten, but about one magnetic run in fifty ended in another state."}}, "run_times": {"relaxation_and_ground_state": ["The learned potential PET-MAD, first guess at the structure, which DFT may not use (11 atoms): 9 s on 4 vCPUs (Intel Xeon).", "r²SCAN+rVV10 single point, 2 runs (11 atoms): 5 s (45 k-points) and 7 s (32 k-points, spin-polarised) on 4 vCPUs (AMD EPYC).", "r²SCAN+rVV10 single point, 2 runs (11 atoms): 11 s (192 k-points) and 11 s (160 k-points) on 16 vCPUs (Intel Xeon).", "r²SCAN+rVV10 relaxation (11 atoms, 64 k-points, 6 steps): 6 s on 16 vCPUs (AMD EPYC).", "r²SCAN+rVV10 single point with band energies, 2 runs (11 atoms, 84 k-points): 13 s (bands at 41 k-points) and 15 s (bands at 151 k-points) on 16 vCPUs (Intel Xeon).", "r²SCAN+rVV10+SOC single point with band energies (11 atoms, 45 k-points, bands at 9 k-points): 14 s on 16 vCPUs (Intel Xeon).", "Together these used 20 vCPU-minutes."]}}